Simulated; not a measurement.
{"formula": "NiPSe3", "space_group": "C2/m", "property": "infrared spectrum", "method": {"name": "r²SCAN+rVV10, from the harmonic vibrations at Γ and the Born charges, with those charges from Berry phases, and with the electronic permittivity in PBEsol+U (U = 6.2 eV on Ni)", "program": "dft", "known_error": "In our tests of r²SCAN on 200 measured infrared and Raman lines of 41 crystals, half of the frequencies were within 1.6% and nine in ten within 7%, soft ones worst, but no intensity was compared with a measurement; none of those tests was on a magnet."}, "notes": ["By symmetry, the optical modes are 8Ag + 7Bg, seen in Raman spectra alone; and 5Au + 7Bu, seen in infrared spectra alone.", "Only a few kinds of bond are examined in naming a mode's motion, so it may also stretch others.", "The lines are at their harmonic, transverse frequencies. Stability away from Γ wasn't calculated. Intensities are areas, averaged over directions and for a mole of the formula as it's written. A relative one has the largest as 100, and is null where symmetry forbids the line. Brackets give the direction of the field that is absorbed. Only the main shares of the kinetic energy are given.", "The remaining notes are on the crystal's structure and ground state.", "Without a U, the gap in r²SCAN+rVV10 of a compound with moments on an open d shell can be several times too narrow.", "r²SCAN+rVV10 can choose the wrong magnetic order, or give one to a crystal that really has none."], "caution": "Some of these results are doubtful; see the notes after them.", "structure": {"cell": {"a": 6.132, "b": 10.626, "c": 6.886, "beta": 106.75}, "sites": [["Ni", "4g", 0, 0.167, 0], ["P", "4i", 0.4456, 0, 0.8339], ["Se", "4i", 0.2284, 0, 0.2412], ["Se", "8j", 0.2465, 0.175, 0.7594]], "relaxed_in": "r²SCAN+rVV10", "starting_structure": "a calculated one from the Materials Project"}, "values": {"infrared_active_lines": 12, "strongest_line_cm-1": 436, "its_intensity_km_per_mol": 192, "total_intensity_km_per_mol": 527, "highest_polar_longitudinal_frequency_cm-1": 446, "lines": [{"frequency_cm-1": 85, "symmetry": "Bg", "relative_intensity": null, "raman_active": true, "kinetic_energy": "Se 73%, Ni 26%", "motion": "turns P₂Se₆ groups"}, {"frequency_cm-1": 89, "symmetry": "Ag", "relative_intensity": null, "raman_active": true, "kinetic_energy": "Se 91%", "motion": "turns P₂Se₆ groups"}, {"frequency_cm-1": 91, "symmetry": "Bg", "relative_intensity": null, "raman_active": true, "kinetic_energy": "Se 87%", "motion": "turns P₂Se₆ groups"}, {"frequency_cm-1": 116, "symmetry": "Bu (⊥ b)", "relative_intensity": 4, "raman_active": false, "kinetic_energy": "Se 99%", "motion": "bends P₂Se₆ groups"}, {"frequency_cm-1": 117, "symmetry": "Au (∥ b)", "relative_intensity": 5, "raman_active": false, "kinetic_energy": "Se 99%", "motion": "bends P₂Se₆ groups"}, {"frequency_cm-1": 129, "symmetry": "Bu (⊥ b)", "relative_intensity": 0, "raman_active": false, "kinetic_energy": "P 38%, Se 37%, Ni 24%", "motion": "bends P₂Se₆ groups"}, {"frequency_cm-1": 132, "symmetry": "Ag", "relative_intensity": null, "raman_active": true, "kinetic_energy": "Se 77%, Ni 21%", "motion": "bends P₂Se₆ groups"}, {"frequency_cm-1": 133, "symmetry": "Bg", "relative_intensity": null, "raman_active": true, "kinetic_energy": "Se 84%", "motion": "bends P₂Se₆ groups"}, {"frequency_cm-1": 137, "symmetry": "Au (∥ b)", "relative_intensity": 0, "raman_active": false, "kinetic_energy": "Se 100%", "motion": "bends P₂Se₆ groups"}, {"frequency_cm-1": 142, "symmetry": "Bu (⊥ b)", "relative_intensity": 0, "raman_active": false, "kinetic_energy": "Se 72%, Ni 18%", "motion": "bends P₂Se₆ groups"}, {"frequency_cm-1": 144, "symmetry": "Au (∥ b)", "relative_intensity": 0, "raman_active": false, "kinetic_energy": "Se 70%, Ni 20%", "motion": "bends P₂Se₆ groups"}, {"frequency_cm-1": 152, "symmetry": "Ag", "relative_intensity": null, "raman_active": true, "kinetic_energy": "Se 100%", "motion": "bends P₂Se₆ groups"}, {"frequency_cm-1": 168, "symmetry": "Bg", "relative_intensity": null, "raman_active": true, "kinetic_energy": "Se 83%", "motion": "bends P₂Se₆ groups"}, {"frequency_cm-1": 169, "symmetry": "Ag", "relative_intensity": null, "raman_active": true, "kinetic_energy": "Se 90%", "motion": "bends P₂Se₆ groups"}, {"frequency_cm-1": 170, "symmetry": "Bg", "relative_intensity": null, "raman_active": true, "kinetic_energy": "Ni 61%, Se 38%", "motion": "stretches Ni–Se"}, {"frequency_cm-1": 174, "symmetry": "Ag", "relative_intensity": null, "raman_active": true, "kinetic_energy": "Ni 73%, Se 26%", "motion": "stretches Ni–Se"}, {"frequency_cm-1": 179, "symmetry": "Bg", "relative_intensity": null, "raman_active": true, "kinetic_energy": "Ni 79%, Se 20%", "motion": "stretches Ni–Se"}, {"frequency_cm-1": 179, "symmetry": "Au (∥ b)", "relative_intensity": 31, "raman_active": false, "kinetic_energy": "Ni 61%, Se 39%", "motion": "stretches Ni–Se"}, {"frequency_cm-1": 180, "symmetry": "Bu (⊥ b)", "relative_intensity": 29, "raman_active": false, "kinetic_energy": "Ni 64%, Se 36%", "motion": "stretches Ni–Se"}, {"frequency_cm-1": 188, "symmetry": "Bu (⊥ b)", "relative_intensity": 4, "raman_active": false, "kinetic_energy": "Ni 54%, Se 46%", "motion": "stretches Ni–Se"}, {"frequency_cm-1": 218, "symmetry": "Ag", "relative_intensity": null, "raman_active": true, "kinetic_energy": "Se 98%", "motion": "stretches P–Se symmetrically"}, {"frequency_cm-1": 293, "symmetry": "Bu (⊥ b)", "relative_intensity": 3, "raman_active": false, "kinetic_energy": "P 52%, Se 44%", "motion": "stretches P–Se symmetrically"}, {"frequency_cm-1": 436, "symmetry": "Bu (⊥ b)", "relative_intensity": 100, "raman_active": false, "kinetic_energy": "P 80%, Se 20%", "motion": "stretches P–Se antisymmetrically"}, {"frequency_cm-1": 436, "symmetry": "Ag", "relative_intensity": null, "raman_active": true, "kinetic_energy": "P 84%, Se 15%", "motion": "stretches P–Se antisymmetrically"}, {"frequency_cm-1": 437, "symmetry": "Bg", "relative_intensity": null, "raman_active": true, "kinetic_energy": "P 84%, Se 15%", "motion": "stretches P–Se antisymmetrically"}, {"frequency_cm-1": 438, "symmetry": "Au (∥ b)", "relative_intensity": 98, "raman_active": false, "kinetic_energy": "P 80%, Se 20%", "motion": "stretches P–Se antisymmetrically"}, {"frequency_cm-1": 497, "symmetry": "Ag", "relative_intensity": null, "raman_active": true, "kinetic_energy": "P 98%", "motion": "stretches P–P"}]}, "ground_state": {"method": "r²SCAN+rVV10", "program": "dft", "energy_above_hull_meV_per_atom": 0, "magnetic_order": "antiferromagnetic"}, "notes_on_the_results": {"notes": ["HSE06 gave no electronic permittivity. The response to a field didn't converge with the k-points of our usual mesh, and no finer one was run. So PBEsol stood in for HSE06, with a U of 6.2 eV on Ni. In our tests PBEsol+U's value was 8 to 34% above HSE06's in seven magnets, and 81% in one with a narrow gap, so it doesn't compare well with another crystal's in HSE06.", "The second strongest line, at 438 cm⁻¹, is 98% as strong as the strongest, so a small error could make them change places.", "The Born charges, as means over directions and each element's atoms, are 1.08 for Ni, 1.68 for P and −0.92 for Se. A line's dipole needn't follow from the mean Born charges, since their principal values run from 0.59 to 1.34 for Ni, from 0.36 to 2.34 for P and from −1.30 to −0.26 for Se."]}, "run_times": {"this_property": ["r²SCAN+rVV10 finite-difference Γ-point phonons with their ground state (20 atoms, 60 k-points, spin-polarised): 40 min on 16 vCPUs (AMD EPYC).", "r²SCAN+rVV10 single point with Berry-phase polarisation, 18 runs (20 atoms, 144 k-points, spin-polarised): 4.9 to 16 min each on 16 vCPUs, summing to 2.7 h.", "HSE06 single point (20 atoms, 18 k-points, spin-polarised): 52 s on 16 vCPUs (AMD EPYC).", "HSE06 DFPT permittivity and Born charges with their ground state (20 atoms, 18 k-points, spin-polarised): 81 min on 32 vCPUs (AMD EPYC).", "PBEsol+U single point (20 atoms, 24 k-points, spin-polarised): 22 s on 4 vCPUs (AMD EPYC).", "PBEsol+U single point (20 atoms, 90 k-points, spin-polarised): 16 s on 16 vCPUs (AMD EPYC).", "PBEsol+U single point with band energies, 3 runs (20 atoms, 90 k-points, spin-polarised): from 17 s (bands at 11 k-points) to 38 s (bands at 69 k-points) on 16 vCPUs (AMD EPYC), summing to 82 s.", "PBEsol+U DFPT permittivity and Born charges with their ground state (20 atoms, 18 k-points, spin-polarised): 5.0 min on 16 vCPUs (AMD EPYC).", "PBEsol+U DFPT permittivity and Born charges with their ground state (20 atoms, 60 k-points, 576-point k-mesh for the field's response in a reduced basis, spin-polarised): 15 min on 32 vCPUs (Intel Xeon).", "Together these used 108 vCPU-hours."]}}